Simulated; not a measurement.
{"formula": "Sc3Pt4Ge4", "space_group": "Immm", "property": "orbital make-up of the electronic states", "method": {"name": "r²SCAN, with Löwdin's projections of the states", "program": "our DFT code", "known_error": "In our tests on 61 crystals, our DFT code and VASP agreed within 0.05 eV on a centre and 1 point on a share nine times in ten, but another choice of orbitals often changes a share by 10 to 60% of itself, and typically moves a centre by 0.1 eV, or by 0.3 for an early metal's d and 0.7 for a metal's p."}, "notes": ["Our DFT code projects the states on free atoms' orbitals, made orthogonal by Löwdin's method, and our own script averages over energy, so counts and shares are approximate.", "A shell's centre is the mean energy of the middle 80% of its filled states, over all its element's atoms, and its marks are the means around their 10% and 90% points. Its count includes its share of the bonds, so a formally empty shell has one too.", "Energies are from the Fermi level, and states are counted down to −12 eV, or −17 for Sc 3d, Ge 4s and Ge 4p. A shell may have gaps between its marks, so its centre is a mean and needn't be a level. Weight in a distant band can pull a mark far out, and the centre too.", "Densities of states are of both spins, and are converged to about 5%, except beside narrow peaks and in dips. Those at the Fermi level are averaged over about 0.1 eV, so beside a steep edge they take in its tail.", "The rest of the states lies in shells that aren't named, such as most elements' outer s, or in no orbital, as between the atoms. Most metals' empty p shells aren't projected on, so their neighbours' counts and shares take in part of that weight.", "The d shell of Sc is wide enough to take in part of the neighbours' states, so its weight in the filled states and at the Fermi level can be too high.", "These states are calculated without spin–orbit coupling, which would split Pt 5d."], "values": {"filled_shells": {"Sc 3d": {"electrons_per_atom": 1.8, "centre_eV": -2.4, "lower_mark_eV": -7.1, "upper_mark_eV": -0.4}, "Pt 5d": {"electrons_per_atom": 9.0, "centre_eV": -4.15, "lower_mark_eV": -6.2, "upper_mark_eV": -2.0}, "Ge 4s": {"electrons_per_atom": 1.4, "centre_eV": -9.73, "lower_mark_eV": -11.4, "upper_mark_eV": -3.7}, "Ge 4p": {"electrons_per_atom": 3.1, "centre_eV": -4.02, "lower_mark_eV": -7.1, "upper_mark_eV": -0.9}}, "states_at_the_fermi_level_per_eV_per_atom": 0.34, "mean_states_per_eV_per_atom_in_ranges_from_the_fermi_level": {"−1.5 to 0 eV": 0.43, "−0.3 to 0 eV": 0.34, "0 to 0.3 eV": 0.4, "0 to 1.5 eV": 0.5}, "shares_at_the_fermi_level_percent": {"Sc 3d": 49, "Ge 4p": 24, "Pt 5d": 21, "Ge 4s": 1, "the rest": 5}, "states_at_the_fermi_level_per_eV_per_atom_of_its_element": {"Sc 3d": 0.61, "Pt 5d": 0.19, "Ge 4s": 0.012, "Ge 4p": 0.22}}, "structure": {"cell": {"a": 4.02, "b": 7.001, "c": 13.404}, "sites": [["Sc", "2a", 0, 0, 0], ["Sc", "4j", 0.5, 0, 0.3767], ["Pt", "8l", 0, 0.2963, 0.3278], ["Ge", "4h", 0, 0.1839, 0.5], ["Ge", "4i", 0, 0, 0.2206]], "relaxed_in": "r²SCAN", "starting_structure": "a calculated one from the Alexandria database"}, "ground_state": {"method": "r²SCAN", "program": "our DFT code", "energy_above_hull_meV_per_atom": 57, "magnetic_order": "none"}, "notes_on_the_results": {"notes": ["Within 1.5 eV of the Fermi level the density of states, per eV and atom and averaged over about 0.1 eV, is highest (0.93) at +1.35 eV. Within 1.5 eV of the Fermi level it is lowest (0.28) at +0.80 eV."]}, "run_times": {"this_property": ["Our DFT code, r²SCAN single point with density of states (11 atoms, 9×9×9 k-mesh, 17×17×17 k-mesh for the density of states): 71 s on 16 vCPUs (AMD EPYC)."]}}